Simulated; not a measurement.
{"formula": "BaMnIrP2", "space_group": "I-4m2", "property": "plasma frequency and Fermi velocity", "method": {"name": "r²SCAN", "program": "The DFT code and BoltzTraP2 26.3.1", "known_error": "In our tests on 28 metals, its plasma frequencies missed the measured ones by 13% in the median and were mostly too high, most of all in the magnets Fe and FeSn, at 1.7 and 2.6 times the measured."}, "notes": ["BoltzTraP2 interpolated the bands from 1223 irreducible k-points. The sums over the Fermi surface are at 300 K, without spin–orbit coupling, averaged over magnetic domains. The plasma frequency is Drude's, unscreened. All electrons are taken to have one mean free path λ, which isn't calculated. Correlations that make electrons heavier are left out.", "These are the figures of the magnetic order that is given, and can change much with that order.", "The remaining notes are on the crystal's structure and ground state.", "r²SCAN can give a metal moments that are too large, or that the real one lacks, and can choose the wrong order."], "values": {"plasma_frequency_eV": 1.66, "rms_fermi_velocity_1e5_m_per_s": 2.81, "resistivity_times_mean_free_path_1e-16_ohm_m2": 55.3, "lowest_plasma_frequency_eV": 1.6, "highest_plasma_frequency_eV": 1.7, "resistivity_times_mean_free_path_along_best_axis_1e-16_ohm_m2": 47.9, "resistivity_times_mean_free_path_along_worst_axis_1e-16_ohm_m2": 79.9}, "structure": {"cell": {"a": 3.975, "c": 12.633}, "sites": [["Ba", "2a", 0, 0, 0], ["Mn", "2c", 0, 0.5, 0.25], ["Ir", "2d", 0, 0.5, 0.75], ["P", "4e", 0, 0, 0.3493]], "relaxed_in": "r²SCAN", "starting_structure": "a calculated one from the Open Quantum Materials Database"}, "ground_state": {"method": "r²SCAN", "program": "dft", "energy_above_hull_meV_per_atom": 70, "magnetic_order": "antiferromagnetic"}, "notes_on_the_results": {"notes": ["The plasma frequency is 1.70 eV in the ab plane and 1.60 along c, with a root mean square of 1.66. On their own k-mesh, these sums have 0.27 states per eV and atom at the Fermi level.", "The resistivity times λ is 47.9 × 10⁻¹⁶ Ω m² in the ab plane and 79.9 along c, with a harmonic mean of 55.3."]}, "run_times": {"this_property": ["r²SCAN single point with band energies, 8 runs (10 atoms, 504 k-points, spin-polarised): from 27 s (bands at 80 k-points) to 62 s (bands at 611 k-points) on 16 vCPUs (AMD EPYC), summing to 6.1 min.", "BoltzTraP2, band interpolation and Boltzmann transport, 4 runs (10 atoms): from 4 s (8 bands, 80 irreducible k-points) to 12 s (10 bands, 1,223 irreducible k-points) on 4 vCPUs (AMD EPYC), summing to 25 s.", "Together these used 1.7 vCPU-hours."]}}